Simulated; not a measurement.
{"formula": "CaTiO3", "space_group": "Pm-3m", "property": "core-level shift in X-ray photoemission", "of": {"line": "Ca 2p", "reference": "calcium, in space group 225"}, "method": {"name": "r²SCAN without spin–orbit coupling, with a core electron taken out of one atom in a supercell of 80 atoms, and the valence electrons relaxed (ΔSCF). Our own script subtracts the reference crystal's result", "program": "VASP 6.6.1, with our DFT code and pydefect 0.10.1 for a charged supercell's images", "known_error": "In our tests on 16 lines of oxides with a gap, 11 shifts were 0.4 to 1.5 eV above the measured ones, by 1.1 on average, and the others, which were Ti's and those of the narrow-gap Bi₂O₂Se, were up to 0.8 below them."}, "notes": ["The hole leaves the supercell charged. The screening part includes a correction of +0.38 eV for its periodic images, with the electrons' permittivity of 5.6 that our DFT code gives in r²SCAN.", "Counted from the valence band's top, as the known error's measurements of such crystals are too, a shift tells as much of that top as of the atom's charge. Counted from the Fermi level, as most spectra are, the line would lie higher by up to that top's real distance from the conduction band. The top is r²SCAN's, whose error differs between kinds of state, so a small shift between two crystals with unlike tops may be the functional's.", "A positive shift is a higher binding energy than the reference's. The initial-state part is from the level's depth in the ground state, and the screening part is positive where the hole is screened less well than in the reference. Satellites, vibrations and surfaces are left out.", "The level's depth is from the crystal's own cell, and the screening part from two runs of the supercell with the same settings, with the hole and without. There the hole's atom is a species of its own, and the others may have softer PAW files.", "The reference was calculated at its measured structure.", "The remaining notes are on the crystal's structure and ground state.", "The gap in r²SCAN is typically 20 to 30% too narrow, by our tests."], "structure": {"cell": {"a": 3.852}, "sites": [["Ca", "1a", 0, 0, 0], ["Ti", "1b", 0.5, 0.5, 0.5], ["O", "3c", 0, 0.5, 0.5]], "relaxed_in": "r²SCAN", "starting_structure": "a calculated one from the Materials Project"}, "values": {"binding_energy_from_the_valence_band_top_eV": 345.5, "binding_energy_shift_eV": -0.7, "initial_state_part_eV": -2.94, "screening_part_eV": 2.24, "counted_from": "the valence band's top", "reference_counted_from": "the Fermi level"}, "ground_state": {"method": "r²SCAN", "program": "our DFT code", "energy_above_hull_meV_per_atom": 66, "magnetic_order": "none"}, "notes_on_the_results": {"notes": ["The remaining notes are on the crystal's structure and ground state.", "The crystal lies 66 meV per atom above another structure of this formula, a measured one (COD 1567488) in space group Pnma."]}, "run_times": {"this_property": ["Our DFT code, r²SCAN DFPT permittivity and Born charges with their ground state (5 atoms, 500 k-points, 500-point k-mesh for the density and further k-points of its own for the field's response): 9 s on 4 vCPUs (AMD EPYC).", "pydefect, image-charge correction: 3 s on 4 vCPUs (Intel Xeon).", "Its runs, timed or not, include those on its reference."]}}